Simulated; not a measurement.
{"formula": "GdRh2", "space_group": "Fd-3m", "property": "relaxed structure and ground state", "method": {"name": "rev-vdW-DF2", "program": "VASP 6.6.1", "in_general": "The crystal is relaxed with density functional theory in VASP, a plane-wave PAW code, using rev-vdW-DF2, a nonlocal van der Waals functional, with spin. DFT starts from a learned potential's guess (PET-MAD or PET-OMat) where that lies near the starting structure, and from the starting structure too where the guess goes far. A few collinear magnetic orders are tried wherever a moment survives, and the relaxation keeps the starting symmetry unless such an order lowers it. All this is at 0 K, for perfectly ordered crystals, without zero-point energy, spin–orbit coupling or a Hubbard U. VASP gives the energies, forces and stresses, and our own optimiser moves the atoms and the cell, with the stress corrected for the finite cutoff."}, "caution": "Some of these results are doubtful; see the notes after them.", "values": {"volume_Å3_per_atom": 17.72, "density_g_per_cm3": 11.34, "formation_energy_eV_per_atom": -0.728, "band_gap_eV": 0.0, "magnetic_order": "ferromagnetic", "net_spin_moment_μB_per_formula_unit": 6.98, "largest_atomic_spin_moment_μB": 6.97}, "structure": {"origin_choice": 2, "cell": {"a": 7.52}, "sites": [["Gd", "8a", 0.125, 0.125, 0.125], ["Rh", "16d", 0.5, 0.5, 0.5]], "relaxed_in": "rev-vdW-DF2", "starting_structure": "a calculated one from the Materials Project", "before_relaxation": {"space_group": "Fd-3m", "origin_choice": 2, "cell": {"a": 7.531}, "sites": [["Gd", "8a", 0.125, 0.125, 0.125], ["Rh", "16d", 0.5, 0.5, 0.5]]}}, "notes_on_the_results": {"notes": ["Relaxed GdRh₂: space group Fd-3m, 6 atoms in the primitive cell, 17.72 Å³ per atom, 11.34 g/cm³", "Neighbours: Gd has 12 Rh at 3.12 Å and 4 Gd at 3.26 Å. Rh has 6 Rh at 2.66 Å and 6 Gd at 3.12 Å [icosahedron].", "Formation energy: −0.728 eV per atom, from hcp Gd (space group P6_3/mmc, antiferromagnetic in rev-vdW-DF2, unlike the real metal) and fcc Rh (space group Fm-3m).", "Magnetism: undecided, since the lowest states are too close to rank with confidence. One has opposed spins and no net moment, and the results here are for another, which is ferromagnetic, with a net moment of 6.98 μB per formula unit (μ₀M = 1.530 T). The moments within atomic spheres, whose radii are about 0.4 of each atom's shortest bond and so grow with it, are Gd 6.97, Rh −0.05 μB.", "This is the lowest state found from five collinear starts. On the structure relaxed from parallel spins, rougher runs with fewer k-points give the states these energies in meV per Gd, by the share of Gd–Gd pairs that are opposed: parallel, 0; 3/4 at 3.26 Å, +3.6; half at 3.26 Å, +4.6; 1/4 at 3.26 Å, +4.7; all at 3.26 Å, +6.9. With the full k-points, and relaxed only where that promised a gain, the best other state lies 3.4 meV per Gd higher.", "Band gap (rev-vdW-DF2): none, so it is a metal. The density of states at the Fermi level, averaged over about 0.1 eV, is 0.51 per eV per atom. Its spin polarisation is 3%, in favour of the minority spin."]}, "run_times": {"this_calculation": ["VASP, rev-vdW-DF2 single point, 9 runs (spin-polarised): from 67 s (6 atoms, 4×4×4 k-mesh, light settings) to 15 min (12 atoms, 256 k-points) on 16 vCPUs (AMD EPYC), summing to 50 min.", "The learned potential PET-OMat, finite-difference Hessian to precondition DFT's relaxation (6 atoms): 12 s on 4 vCPUs (AMD EPYC).", "VASP, rev-vdW-DF2 relaxation (6 atoms, 6×6×6 k-mesh, spin-polarised, 3 steps): 4.2 min on 16 vCPUs (AMD EPYC).", "VASP, rev-vdW-DF2 single point with band energies (6 atoms, 8×8×8 k-mesh, bands at 45 k-points, spin-polarised): 3.7 min on 16 vCPUs (AMD EPYC).", "Together these used 15 vCPU-hours."]}}